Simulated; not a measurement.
{"formula": "Sc2MoC2", "space_group": "C2/c", "property": "optical response and colour of a metal", "method": {"name": "r²SCAN", "program": "dft", "known_error": "In our tests on 21 metals, its reflectance near 633 nm missed the measured one by 4 percentage points in the median, but by 19 to 28 in copper, TiN and AuAl₂, and in an earlier test by 38 in VN."}, "notes": ["The spectrum is that of independent particles, without local fields or spin–orbit coupling. The free electrons' damping isn't calculated, but taken as 0.1 eV. The transitions between bands are smeared by 0.1 eV, and their lifetimes, which would smooth peaks and dips, are left out.", "A reflectance is a flat surface's at normal incidence, and the colour is that of its mirror reflection in daylight. They and ε are means over polarisations. The film is free-standing and has that mean ε, and the sunlight is AM1.5G. The sphere is far smaller than the wavelength, and a value for a range is a mean over photon energy. The dip is the lowest clear local minimum from 390 to 750 nm, and its place is only rough.", "The lowest plasmon is taken as the first energy at which ε₁ rises through zero with an ε₂ under 2, or under 5 if that zero is sharp. The strongest peak of energy loss can lie far higher. Over 8 eV ε₁ often grazes zero, so the plasmon can be many eV wide, and another zero could have counted. Its energy hasn't been tested against measurement."], "structure": {"cell": {"a": 5.475, "b": 9.779, "c": 5.49, "beta": 107.06}, "sites": [["Sc", "4e", 0, 0.0828, 0.25], ["Sc", "4e", 0, 0.7605, 0.25], ["Mo", "4e", 0, 0.4521, 0.25], ["C", "8f", 0.2301, 0.4173, -0.001]], "relaxed_in": "r²SCAN", "starting_structure": "a guess, made by putting other elements into another crystal's structure, and relaxing or resizing it with learned potentials"}, "values": {"unscreened_plasma_energy_of_free_electrons_eV": 3.02, "least_unscreened_plasma_energy_over_polarisations_eV": 2.69, "polarisation_of_plasmon_and_onset": "in the direction in which the crystal conducts best", "lowest_plasmon_eV": 16.69, "interband_onset_eV": null, "reflectance_percent": {"450 nm": 38, "550 nm": 33, "633 nm": 41, "650 nm": 44}, "permittivity_at_633_nm": {"ε1": 1.3, "ε2": 9.3}, "dip_in_reflectance": {"wavelength_nm": 560, "reflectance_percent": 33}, "interband_ε2": {"0.5 eV": 43, "0.75 eV": 31, "1 eV": 26, "1.25 eV": 20, "1.5 eV": 16, "2 eV": 8.7, "3 eV": 11, "5 eV": 9.6}, "colour_CIELAB": {"L*": 65, "a*": 6, "b*": -4, "C*": 7}, "sunlight_absorbed_by_an_opaque_piece_percent": 52, "daylight_through_a_10_nm_film_percent": 43, "width_of_hyperbolic_range_eV": 0.0, "absorption_of_a_small_sphere_in_water_um2_per_um3": {"400 to 700 nm": 16, "700 to 1350 nm": 8.0}, "mean_interband_ε2_from_800_to_2500_nm": 26}, "ground_state": {"method": "r²SCAN", "program": "dft", "energy_above_hull_meV_per_atom": 0, "magnetic_order": "none"}, "notes_on_the_results": {"notes": ["The free electrons' plasma energy is 3.02 eV (3.4 nearly perpendicular to the bc plane, 2.9 at 7° from c and 2.7 along b). The plasmon is given for light polarised in the direction in which the crystal conducts best. That polarisation's ε₁ first rises through zero at 2.05 eV, but with an ε₂ of 5.2 that is too damped to count as a plasmon. The lowest zero that is sharp, or has little loss, is the plasmon at 16.69 eV.", "Up to 8 eV, the mean ε₂ of the transitions between bands has a local peak of 12 at 3.2 eV. For light polarised in the direction in which the crystal conducts best, the ε₂ of the transitions between bands is already over 1 at 0.3 eV, the lowest energy that is looked at, so no onset is given. A clear window, in which it stays under 1 just above the plasmon, is looked for only where the plasmon lies under 5 eV.", "At 633 nm, by axis, ε is −2.8 + 7.4i at 43° from a, −0.04 + 9.0i along b and 6.6 + 12i at 26° from c. Depending on the polarisation, the reflectance runs from 40 to 43%, a contrast of 4 points by the unrounded values.", "Between 0.5 and 5 eV, a small sphere of it in water absorbs with its most prominent peak at 2.00 eV, where its cross-section for each volume is 20 μm² per μm³ and ε is −1.2 + 6.4i for the polarisation that absorbs most. By 5 eV that cross-section has risen further, to 42. The sphere's plasmon needs ε₁ near −3.5 and a small ε₂.", "From 0.61 eV to 2.08 eV, ε₁ is negative for one polarisation and positive for another, and that is the widest of several such stretches. But to count as hyperbolic it has to be larger in size than ε₂ in both, and no such range is 0.05 eV wide. Within that stretch it comes nearest at 1.87 eV, where ε is −4.4 + 8.9i at 42° from a and 5.9 + 12i at 25° from c."]}, "run_times": {"this_property": ["r²SCAN single point with independent-particle optics (10 atoms, 8×8×8 k-mesh, 74 empty bands): 7.0 min on 16 vCPUs (AMD EPYC)."]}}